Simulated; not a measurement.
{"formula": "La2YSe4", "space_group": "Cmcm", "property": "optical response and colour of a metal", "method": {"name": "r²SCAN+rVV10", "program": "dft", "known_error": "In our tests on 21 metals, its reflectance near 633 nm missed the measured one by 4 percentage points in the median, but by 19 to 28 in copper, TiN and AuAl₂, and in an earlier test by 38 in VN."}, "notes": ["The spectrum is that of independent particles, without local fields or spin–orbit coupling. The free electrons' damping isn't calculated, but taken as 0.1 eV. The transitions between bands are smeared by 0.1 eV, and their lifetimes, which would smooth peaks and dips, are left out.", "A reflectance is a flat surface's at normal incidence, and the colour is that of its mirror reflection in daylight. They and ε are means over polarisations. The film is free-standing and has that mean ε, and the sunlight is AM1.5G. The sphere is far smaller than the wavelength, and a value for a range is a mean over photon energy.", "r²SCAN+rVV10 misplaces the f levels of La, so the transitions from or to them are unreliable.", "The lowest plasmon is taken as the first energy at which ε₁ rises through zero with an ε₂ under 2, or under 5 if that zero is sharp. The strongest peak of energy loss can lie far higher."], "values": {"unscreened_plasma_energy_of_free_electrons_eV": 2.09, "least_unscreened_plasma_energy_over_polarisations_eV": 1.04, "polarisation_of_plasmon_and_onset": "along a", "lowest_plasmon_eV": 1.21, "interband_onset_eV": null, "width_of_clear_window_above_plasmon_eV": 0.1, "reflectance_percent": {"450 nm": 23, "550 nm": 20, "633 nm": 18, "650 nm": 18}, "permittivity_at_633_nm": {"ε1": 5.9, "ε2": 1.4}, "interband_ε2": {"0.5 eV": 13, "0.75 eV": 6.9, "1 eV": 4.1, "1.25 eV": 1.5, "1.5 eV": 1.3, "2 eV": 1.4, "3 eV": 2.7, "5 eV": 9.1}, "colour_CIELAB": {"L*": 52, "a*": 1, "b*": -6, "C*": 6}, "sunlight_absorbed_by_an_opaque_piece_percent": 75, "daylight_through_a_10_nm_film_percent": 78, "width_of_hyperbolic_range_eV": 0.25, "absorption_of_a_small_sphere_in_water_um2_per_um3": {"400 to 700 nm": 3.8, "700 to 1350 nm": 9.1}, "mean_interband_ε2_from_800_to_2500_nm": 4.8}, "structure": {"cell": {"a": 4.049, "b": 14.19, "c": 14.105}, "sites": [["La", "8f", 0, 0.3692, 0.0735], ["Y", "4c", 0, 0.127, 0.25], ["Se", "4a", 0, 0, 0], ["Se", "4c", 0, 0.483, 0.25], ["Se", "8f", 0, 0.2819, 0.6267]], "relaxed_in": "r²SCAN+rVV10", "starting_structure": "a calculated one from the Alexandria database"}, "ground_state": {"method": "r²SCAN+rVV10", "program": "dft", "energy_above_hull_meV_per_atom": 108, "magnetic_order": "none"}, "notes_on_the_results": {"notes": ["The free electrons' plasma energy is 2.09 eV (3.0 along a, 1.0 along b and 1.7 along c). The plasmon is given for light polarised along a, where the crystal conducts best. With the transitions between bands, the lowest plasmon lies at 1.21 eV, where that polarisation's ε₁ rises through zero and ε₂, with the free electrons' part, is 1.5. By axis, the lowest plasmons are: 1.21 eV along a, 1.21 eV (a zero at 0.19 eV is too damped) along b and none under 8 eV (a zero at 0.69 eV is too damped) along c.", "Up to 8 eV, the mean ε₂ of the transitions between bands has local peaks of 1.7 at 2.2 eV and 9.7 at 5.3 eV. For light polarised along a, the ε₂ of the transitions between bands is already over 1 at 0.3 eV, the lowest energy that is looked at, so no onset is given. It stays under 1 from the plasmon up to 1.30 eV, which is a clear window of 0.10 eV, less than the transitions are smeared by.", "Between 0.5 and 5 eV, a small sphere of it in water absorbs with its most prominent peak at 1.06 eV, where its cross-section for each volume is 21 μm² per μm³ and ε is −2.5 + 2.3i for the polarisation that absorbs most. By 5 eV that cross-section has risen further, to 33. The sphere's plasmon needs ε₁ near −3.5 and a small ε₂.", "From 0.83 eV to 1.08 eV the crystal is hyperbolic: ε₁ is negative for one polarisation and positive for another, and in both larger in size than ε₂. The loss matters least at 0.92 eV, where ε is −5.4 + 3.3i along a, −2.3 + 11i along b and 3.3 + 2.0i along c. Its lower end is set by the positive ε₁, and just beyond it ε is 2.0 + 2.2i along c. Its upper end is set by the negative ε₁, and just beyond it ε is −2.0 + 2.1i along a."]}, "run_times": {"this_property": ["r²SCAN+rVV10 single point with independent-particle optics (14 atoms, 225 k-points, 267 bands, k·p interpolation between the k-points): 2.3 min on 16 vCPUs (Intel Xeon)."]}}